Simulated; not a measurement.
{"material": "amorphous Sn₃₈Zn₃₆In₂₆ oxide", "nominal_atomic_percent": {"In": 10.36, "O": 60.16, "Sn": 15.14, "Zn": 14.34}, "how_its_cells_were_made": "The learned potential PET-MAD-S 1.6 cooled 6 melts of about 98 atoms (starting temperature 3300 to 3900 K) at 73 to 680 K/ps, with its pressure corrected to DFT's, to 45% of their starting temperature, and then to 300 K in a few ps. VASP, in r²SCAN+rVV10 without spin, then relaxed each glass's atoms and volume at 0 K. Springs kept the hot anions from pairing. So fast a quench leaves more disorder than a real glass has, and the composition may really crystallise or unmix.", "cell": "Number 5 of 6. One cell's values scatter about the glass's.", "atoms_in_the_cell": {"In": 10, "O": 59, "Sn": 15, "Zn": 14}, "structure": {"method": "A learned potential's quench, last relaxed in r²SCAN+rVV10 by our DFT code.", "cubic_cell_side_angstrom": 10.747, "positions_angstrom": {"In": [[10.34, 3.76, 9.48], [4.81, 9.72, 3.77], [10.05, 10.04, 0.6], [7.45, 10.6, 5.84], [5.11, 1.27, 8.78], [3.7, 4.92, 4.64], [1.78, 1.41, 10.23], [3.77, 4.26, 10.23], [8.96, 5.38, 3.39], [1.95, 3.12, 6.96]], "O": [[3.95, 2.58, 7.44], [2.05, 4.78, 0.31], [8.3, 5.61, 1.36], [2.36, 7.55, 8.83], [10.39, 6.86, 7.0], [3.38, 10.51, 8.08], [0.39, 9.5, 7.54], [3.88, 8.08, 0.53], [5.13, 10.35, 10.17], [6.61, 2.44, 10.11], [8.02, 10.34, 10.62], [0.92, 9.36, 4.93], [6.24, 0.77, 1.75], [3.35, 0.29, 5.05], [7.21, 3.26, 1.97], [4.52, 5.29, 8.56], [8.83, 9.39, 4.58], [10.13, 6.84, 4.29], [9.0, 3.31, 3.89], [7.23, 7.73, 10.3], [0.29, 3.91, 5.97], [5.88, 0.89, 4.36], [2.98, 2.88, 4.85], [6.11, 1.09, 6.98], [0.61, 9.82, 2.23], [0.56, 1.6, 3.91], [2.16, 10.06, 10.6], [7.27, 6.41, 4.18], [3.8, 2.12, 10.26], [8.44, 10.21, 7.67], [1.89, 5.92, 4.11], [6.1, 9.14, 5.26], [9.26, 0.94, 1.98], [9.23, 1.04, 5.71], [2.45, 5.23, 6.57], [1.14, 1.14, 6.88], [7.61, 5.07, 9.2], [9.05, 8.26, 1.76], [3.92, 5.41, 2.56], [1.37, 2.04, 1.5], [9.16, 3.08, 0.35], [1.49, 3.14, 9.03], [3.41, 10.71, 2.32], [8.19, 4.56, 6.36], [10.11, 5.82, 9.59], [4.04, 2.49, 2.36], [3.01, 8.25, 6.21], [9.92, 8.47, 9.87], [10.57, 0.73, 9.83], [5.54, 5.38, 0.23], [5.57, 3.5, 4.73], [3.41, 8.25, 3.21], [1.17, 7.32, 1.59], [4.98, 6.11, 5.9], [6.05, 8.55, 2.35], [4.94, 7.93, 8.4], [7.39, 7.22, 7.63], [9.51, 2.51, 7.95], [0.09, 4.57, 2.4]], "Sn": [[10.33, 2.62, 2.37], [2.39, 9.01, 1.6], [10.14, 0.54, 7.82], [7.25, 4.25, 0.23], [9.11, 6.98, 0.19], [1.88, 5.53, 2.09], [6.12, 6.45, 9.14], [5.88, 2.38, 3.03], [2.1, 10.09, 6.53], [9.33, 3.01, 5.92], [7.81, 1.41, 0.63], [4.65, 1.81, 5.77], [3.61, 9.06, 9.48], [2.46, 1.55, 3.28], [3.53, 6.68, 7.4]], "Zn": [[8.07, 8.9, 8.91], [8.85, 5.87, 7.69], [0.47, 7.71, 8.58], [4.46, 0.9, 0.9], [10.31, 10.69, 4.16], [7.7, 8.24, 3.39], [10.62, 8.08, 2.94], [10.03, 8.35, 5.81], [0.59, 5.76, 5.65], [6.45, 7.46, 5.95], [6.61, 4.98, 5.43], [4.85, 6.99, 1.93], [2.13, 7.81, 4.56], [6.43, 9.36, 0.64]]}}, "density": {"method": "The volume that VASP's r²SCAN+rVV10 gave after the learned potential's quench.", "known_error": "It was 4% from the measured density (root mean square) in 45 oxide glasses and dense films.", "g_per_cm3": 6.41}, "thermal_conductivity": {"method": "Calculated by the harmonic theory of Allen and Feldman, in r²SCAN+rVV10 without spin, by our plane-wave PAW DFT code. That relaxed the cell's atoms again at its volume, to 0.003 eV/Å, and found its force constants by perturbation theory, at 500 eV and Γ. They were interpolated to 4×4×4 wavevectors, with the long-ranged forces of the Born charges. A mode's diffusivity sums its couplings to the others by the heat flux, and we gave that sum's delta function a Gaussian's standard deviation of 1.1 meV, which is four spacings of the lower half of the modes. The modes have Bose–Einstein statistics, and the structure is frozen at every temperature. Anharmonicity, the long free paths of sound waves, any electrons' heat and a film's interfaces are left out.", "known_error": "It usually reads low, and it failed its check on films. For about 55 bulk oxide glasses at room temperature, it gave a median 0.8 of the measured value, and 0.65 to 1.1 for eight in ten. About a quarter of those were measured as diffusivities, which we multiplied by our own heat capacities. For 19 oxide and nitride films the median was 0.8 too, but that range was 0.5 to 1.6, and it predicted the changes between one laboratory's films no better than assuming none. In–Zn and In–Ga–Zn oxides read 0.45 to 0.75, and no oxide of Hf or Zr could be checked. Other temperatures are nearly unchecked, and the cold values can be much lower still, as Si₃N₄'s was at 100 K.", "at_300_k_w_per_m_k": 0.764, "along_x_y_and_z_at_300_k_w_per_m_k": [0.759, 0.796, 0.738], "by_temperature_w_per_m_k": {"100 K": 0.425, "150 K": 0.558, "200 K": 0.652, "250 K": 0.718, "300 K": 0.764, "400 K": 0.82, "500 K": 0.85, "600 K": 0.868}}, "dielectric_response": {"method": "Perturbation theory in r²SCAN+rVV10 by our DFT code, on a shifted 2×2×2 mesh, with the ions' part from the harmonic modes at Γ. One soft mode can dominate that part in a cell.", "known_error": "These weren't themselves checked against measurements. In 356 oxide cells both constants were a median 2% above those of a method in VASP, whose static constant erred by about 25% against measured oxides. That one was 1.6 to 1.8 times too high for five of nine films with much La or Zr, and only 0.4 to 0.6 of the four highest measured constants, those of Nb₂O₅, SrTa₂O₆, LaLuO₃ and a bismuth borate.", "electronic_dielectric_constant": 4.3, "static_dielectric_constant": 15.8, "mean_born_charges_e": {"In": 3.34, "O": -2.08, "Sn": 3.9, "Zn": 2.19}}, "notes_on_the_results": {"remarks": ["1 of the 6 melts showed Bragg peaks at first, and ended amorphous only when cooled again, faster."]}, "run_times": ["r²SCAN+rVV10 relaxation, perturbation theory with a field and Allen–Feldman sums in our DFT code (98 atoms): 626 s on 16 vCPUs (AMD EPYC)."]}